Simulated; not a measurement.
{"title": "A matched pair for the selective deposition of Ru: Ru(EtCp)₂, with SiMe₃(NMe₂) as the inhibitor, on Cu(111) and on SiOCH", "precursor": "Ru(EtCp)₂ [bis(ethylcyclopentadienyl)ruthenium]", "inhibitor": "SiMe₃(NMe₂) [(dimethylamino)trimethylsilane]", "co-reactant": "H₂ [hydrogen]", "series": ["Selective deposition: Ru(EtCp)₂ [bis(ethylcyclopentadienyl)ruthenium], after SiMe₃(NMe₂) [(dimethylamino)trimethylsilane], on two surfaces. The first is each member in turn, and the second is methylated amorphous SiO₂ (a model of SiOCH), with 2.8 Si–CH₃ and 1.4 OH per nm²", "Selective deposition: each precursor, after SiMe₃(NMe₂) [(dimethylamino)trimethylsilane], on two surfaces. The first is bare Cu(111), and the second is methylated amorphous SiO₂ (a model of SiOCH), with 2.8 Si–CH₃ and 1.4 OH per nm²", "Selective deposition: Ru(EtCp)₂ [bis(ethylcyclopentadienyl)ruthenium], after each inhibitor, on two surfaces. The first is bare Cu(111), and the second is methylated amorphous SiO₂ (a model of SiOCH), with 2.8 Si–CH₃ and 1.4 OH per nm²"], "method": "Plane-wave PAW DFT, on periodic slabs. Learned potentials quenched any glass and proposed the poses and paths, and r²SCAN+rVV10 refined the lowest, so it gives the structures, bond lengths and charges. The other functionals' energies are single points on those structures, with hybrids only where the slab has a gap. A lower pose or path may exist, and only a few sorts of first reaction were searched. On a layer those were up to three sorts at what is left of the surface, and one attack on the inhibitor.", "known_errors": "Such calculations failed our test of whether they predict a measured selectivity. A kinetic rule, which we fixed beforehand, turned their energies into a call of growth on one surface, on the other, or with no selectivity. It was right for 22 of 50 published cases (44%), where always saying “no selectivity” is right for 25. Of the 25 selective cases it got 6 and had 3 backwards, and it called 9 of the other 25 selective. Where all the functionals agreed it was right for 19 of 38. On 24 further cases it got 11, as does that same guess. This tests the slabs, the energies and that rule together, and says nothing of any one energy's accuracy. The simpler comparisons of rates that are given here weren't tested themselves, and neither they nor the methods' agreement should be read as a forecast of whether or where a film grows. Each surface is one small, ideal patch, which is taken to stay as it is. A rate is that of the most reactive site that was found, however scarce, so a face with few such sites can seem as reactive as one with many. Steps, grain boundaries, dirt, later reactions, the precursor's decomposition in the gas and the growth of nuclei are left out, so a ratio of first steps' rates isn't a film's selectivity. This method's transition states missed our check against measurements: r²SCAN+rVV10 put 18 of 19, mostly of small molecules on silicon and metals, lower against the gas than experiments do, and was off by 0.38 eV on average (76% of their mean size, or 3.7 decades in a rate at 250 °C), and rev-vdW-DF2 by 0.30 eV (59%). A second check judged r²SCAN+rVV10's mean errors by pass marks that we fixed beforehand. Its measurements are mostly of small molecules, and its desorptions mostly of weakly bound ones, near 200 K. The 55 free-energy barriers to desorption from metals were 22% off, mostly too high, which passes, but is no better than guessing one value for all (rev-vdW-DF2 was 30% off, mostly too low, and misses). Without Au and Ag r²SCAN+rVV10's error is 32%, which would miss. The 31 on bare oxides and graphite were 18% off, which passes (rev-vdW-DF2 was 29% off, and misses). The 20 prefactors of desorption were 1.5 decades off, mostly too high, which only just passes, but is no better than guessing one value for all. The 16 free-energy barriers to a first reaction on metals were 26% off, mostly too low, which misses (rev-vdW-DF2 was 26% off, mostly too low, and misses). The 14 free-energy barriers to a layer's decomposition on metals were 51% off, mostly too high, which misses, and is no better than guessing one value for all (rev-vdW-DF2 was 50% off, and misses). The worst was four times too high, in a perfect layer that left its fragments no free site, and 3 more layers gave no value. The 10 chances that a precursor reacts at a collision were 4.2 decades off, too high in 8, which misses, and is no better than guessing one value for all (rev-vdW-DF2 was 4.0 decades off, too high in 8, and misses). About half of those references are our estimates from the dose that saturates a face, whereas the calculation is for its best site. The 12 chances that H₂ or CH₄ reacts at a collision with a metal were 1.6 decades off, too high in 12, which passes (rev-vdW-DF2 was 1.0 decades off, too high in 10, and passes). The 43 full layers' densities were 27% off, which misses. On metals the outcome was right for 42 of 43 molecules that react on heating, and 18 of 27 that leave whole, which misses. Another 5 of its slowest cases hadn't ended. No rate was checked for a precursor of Mo, Ru or Hf, on a native oxide, or for any precursor on a layer. The SiOCH slab may not be in its lowest form. ", "definitions": "Energies are electronic ones, in eV, with no zero-point term. A binding energy, a top and a reaction energy count from the surface and the molecule apart, and are negative where they lie lower. A reaction's top is its highest saddle, or what stands in for one, and its products may lie higher still. Its barrier is that top above the whole molecule's bound state, as it's given. No barrier was searched between that state and the gas or a path's start, so the desorption barrier is taken as the binding's size. A reaction's values are those of the site where its path was followed, and its product may lie lower at another. A table of the fastest reaction's rates takes each method's own fastest at each temperature. But on a layer each reaction's way in from the gas was followed too, and gives the top where it's the harder step. A layer's loss counts from the intact layer, with any co-reactant apart. It's that of one of the better-held molecules, so a weaker one may go sooner, and the last ones later. A method that has no value for it is given r²SCAN+rVV10's in the fates. Those and the uptakes are a freshly dosed layer's, before any co-reactant. A star marks what is bound to the surface, and ·H a molecule or ligand that has taken up a hydrogen.", "rates": {"about": "Rates are by transition-state theory, from each named method's energies on r²SCAN+rVV10's structures, with a value for each temperature. The spread is the range of the methods' logarithms. rev-vdW-DF2 and optB88-vdW are close kin, so their agreement shows little. Gases are ideal, with their translation, rigid rotation, symmetry number and spin. Calculated vibrations are r²SCAN+rVV10's harmonic ones, of the whole molecule and of the surface's light atoms that it engages. A small imaginary one counts as real, and any under 50 cm⁻¹ is raised to that. Estimated vibrations come from a rule of ours, which turns a gas's rigid motions into soft vibrations and is fitted to calculated ones, so their prefactors are only typical ones. On 919 calculated states, most of them outside that fit, it misses the free energy's thermal part by 12% on average (about 13-fold in a rate at 280 °C), and by far more with bulky ligands, so it's shifted to match a like calculated state where there is one. For a bulky precursor that is bonded or reacting on an insulator's layer, that shift instead comes from fits of ours to how tightly its structure is held, made on about 4,000 calculated states. With each face left out in turn, they miss those states' thermal part by 5% on average (about threefold in a rate at 250 °C). They're less sure in the most crowded states, and at a top that is no saddle. Every site is taken to cover 0.2 nm², to match the calculated one, to ignore its neighbours and to trap each molecule that strikes it while it's empty. Desorption follows from that by detailed balance. “At once” marks a constant over kT/h, about 10¹³ s⁻¹, where this theory fails and no spread is given. A reaction's rate is how fast an unreacted site is converted for good, if that were its only reaction. A product can fall back until its by-product leaves, or until a further step uses it up, which is assumed to take a second. Only the time that a site spends unreacted is counted, so a rate can exceed that step's. A layer's group that leaves as a molecule counts as lost only once it's in the gas. An H atom that splits off an arriving molecule on a metal is assumed not to return. The rate includes the wait for a molecule, so it can't exceed the collisions, and methods that all reach that limit may still differ on the barrier. Tunnelling, other conformers and a weakly bound molecule's free gliding are left out, so the spread isn't the whole error. These are single steps on an ideal face, and not rates of growth.", "celsius": [150, 250, 350], "pressures_Pa": {"precursor": 10, "inhibitor": 100, "co-reactant": 100}}, "surfaces": {"Cu(111)": {"is": "bare Cu(111)", "work_function_eV": {"r²SCAN+rVV10": 4.93}}, "SiOCH": {"is": "methylated amorphous SiO₂ (a model of SiOCH), with 2.8 Si–CH₃ and 1.4 OH per nm²", "note": "This is one patch of 1.5 nm² of one glass, whose sites differ from each other and from other patches'. It has strained small rings, and hollows about 5 Å deep. Its methyls are all on top, where a real low-k film also has them inside, and often pores.", "slab's_band_edges_from_the_vacuum_eV": {"r²SCAN+rVV10": {"highest_filled": -7.73, "lowest_empty": -1.43}, "HSE06-D3(BJ)": {"highest_filled": -8.57, "lowest_empty": -1.24}}}}, "precursor_on_the_clean_surfaces": {"Cu(111)": {"cell": "0.88 nm², 64 atoms before the gas, 4×4 k-points and 510 eV", "whole_molecule": {"held_by": "no bond or hydrogen bond, going by distances", "shortest_distances_Å": {"its H to the face's Cu": 2.29}, "bader_charge_of_the_bound_molecule_e": -0.06, "binding_energy_eV": {"r²SCAN+rVV10": -1.11, "rev-vdW-DF2": -0.88, "optB88-vdW": -1.16, "spread": "0.28 eV (25%)"}, "vibrations": "calculated", "desorption": {"log10_prefactor_per_second_at_250_C": 16.8, "log10_rate_constant_per_second": {"r²SCAN+rVV10": [4.1, 6.6, 8.2], "rev-vdW-DF2": [6.8, 8.8, 10.0], "optB88-vdW": [3.6, 6.1, 7.8], "spread": [3.2, 2.7, 2.2]}}}, "fastest_reaction_by_r²SCAN+rVV10_at_250_C": {"equation": "Ru(EtCp)₂ → C₁₄H₁₇Ru* + H*, by C–H scission", "doubts": ["Some of these results are doubtful; see the notes after them."], "sort": "scission of one of its C–H bonds", "lengths_at_its_top_Å": {"C–H, parting": 1.61}, "bader_charge_of_the_gas's_atoms_at_its_end_e": -0.65, "barrier_eV": {"r²SCAN+rVV10": 1.07, "rev-vdW-DF2": 1.22, "optB88-vdW": 1.33, "spread": "0.26 eV (24%)"}, "top_eV": {"r²SCAN+rVV10": -0.04, "rev-vdW-DF2": 0.34, "optB88-vdW": 0.17, "spread": "0.38 eV"}, "reaction_energy_eV": {"r²SCAN+rVV10": -1.02, "rev-vdW-DF2": -0.47, "optB88-vdW": -0.62, "spread": "0.55 eV (54%)"}, "vibrations": "calculated and estimated", "log10_prefactor_per_second_at_250_C": 12.4, "notes_on_the_results": {"doubts": ["By r²SCAN+rVV10 at 250 °C its H could return within a second, so its rate holds only if that H is carried off.", "On its path the molecule comes near its periodic image, so the values include that contact."]}}, "log10_rate_of_the_fastest_reaction_per_site_per_second": {"r²SCAN+rVV10": [1.4, 1.3, 1.0], "rev-vdW-DF2": [-2.8, -2.4, -2.1], "optB88-vdW": [-1.5, -0.8, -0.7], "spread": [4.2, 3.7, 3.1]}, "other_reactions": [{"equation": "Ru(EtCp)₂ → Ru(EtCp)* + EtCp*", "doubts": ["Its top is the highest structure on the lowest way through all that DFT's search calculated, and may be no true saddle.", "Some of these results are doubtful; see the notes after them."], "r²SCAN+rVV10": {"reaction_energy_eV": -0.8}, "notes_on_the_results": {"doubts": ["At 250 °C its product mostly falls back.", "On its path the molecule comes near its periodic image, so the values include that contact."]}}]}, "SiOCH": {"cell": "1.45 nm², 109 atoms before the gas, 1×1 k-points and 540 eV", "whole_molecule": {"held_by": "no bond or hydrogen bond, going by distances", "shortest_distances_Å": {"its C to the face's H": 2.1}, "bader_charge_of_the_bound_molecule_e": 0.03, "binding_energy_eV": {"r²SCAN+rVV10": -0.84, "rev-vdW-DF2": -0.77, "optB88-vdW": -1.1, "HSE06-D3(BJ)": -0.97, "ωB97M-V": -0.9, "spread": "0.33 eV (39%)"}, "vibrations": "calculated", "desorption": {"log10_prefactor_per_second_at_250_C": 17.3, "log10_rate_constant_per_second": {"r²SCAN+rVV10": [8.6, 10.3, 11.4], "rev-vdW-DF2": [9.3, 10.9, 11.9], "optB88-vdW": [5.5, 7.8, 9.3], "HSE06-D3(BJ)": [7.0, 9.0, 10.3], "ωB97M-V": [7.8, 9.6, 10.8], "spread": [3.8, 3.1, 2.6]}}}, "fastest_reaction_by_r²SCAN+rVV10_at_250_C": {"equation": "O–H* + Ru(EtCp)₂ → O–Ru(EtCp)* + EtCpH", "doubts": ["Some of these results are doubtful; see the notes after them."], "sort": "exchange of its EtCp with the face's O–H", "lengths_at_its_top_Å": {"O–H, parting": 1.24, "H–C, forming": 1.35, "Ru–O, forming": 2.17}, "barrier_eV": {"r²SCAN+rVV10": 2.02, "rev-vdW-DF2": 1.98, "optB88-vdW": 1.91, "HSE06-D3(BJ)": 2.21, "ωB97M-V": 2.35, "spread": "0.44 eV (22%)"}, "top_eV": {"r²SCAN+rVV10": 1.18, "rev-vdW-DF2": 1.2, "optB88-vdW": 0.81, "HSE06-D3(BJ)": 1.24, "ωB97M-V": 1.44, "spread": "0.63 eV (53%)"}, "reaction_energy_with_the_by_product_in_the_gas_eV": {"r²SCAN+rVV10": 1.98, "rev-vdW-DF2": 1.89, "optB88-vdW": 1.57, "HSE06-D3(BJ)": 1.96, "ωB97M-V": 2.02, "spread": "0.45 eV (23%)"}, "desorption_barrier_of_the_by_product_eV": {"r²SCAN+rVV10": 1.73, "rev-vdW-DF2": 1.62, "optB88-vdW": 1.71, "HSE06-D3(BJ)": 1.57, "ωB97M-V": 1.57, "spread": "0.16 eV (9%)"}, "vibrations": "calculated", "log10_prefactor_per_second_at_250_C": 12.2, "notes_on_the_results": {"doubts": ["A stretch of its way has no located saddle, and a higher one may lie there."]}}, "log10_rate_of_the_fastest_reaction_per_site_per_second": {"r²SCAN+rVV10": [-18.6, -14.5, -11.5], "rev-vdW-DF2": [-17.8, -13.6, -10.9], "optB88-vdW": [-13.9, -10.6, -8.3], "HSE06-D3(BJ)": [-18.7, -14.3, -11.4], "ωB97M-V": [-19.5, -15.1, -12.5], "spread": [5.6, 4.5, 4.2]}}}, "inhibitor_on_the_clean_surfaces": {"Cu(111)": {"cell": "0.88 nm², 64 atoms before the gas, 4×4 k-points and 510 eV", "whole_molecule": {"held_by": "no bond or hydrogen bond, going by distances", "shortest_distances_Å": {"its N to the face's Cu": 2.36}, "its_most_stretched_bond": "Si–N, by 4%", "bader_charge_of_the_bound_molecule_e": 0.0, "binding_energy_eV": {"r²SCAN+rVV10": -0.93, "rev-vdW-DF2": -0.66, "optB88-vdW": -0.81, "spread": "0.27 eV (29%)"}, "vibrations": "calculated", "desorption": {"log10_prefactor_per_second_at_250_C": 18.0, "log10_rate_constant_per_second": {"r²SCAN+rVV10": [7.8, 9.7, 11.0], "rev-vdW-DF2": [11.0, 12.4, "at once"], "optB88-vdW": [9.2, 10.9, 12.0], "spread": [3.2, 2.7, null]}}}, "fastest_reaction_by_r²SCAN+rVV10_at_250_C": {"equation": "SiMe₃(NMe₂) → C₅H₁₄NSi* + H*, by C–H scission", "doubts": ["Some of these results are doubtful; see the notes after them."], "sort": "scission of one of its C–H bonds", "lengths_at_its_top_Å": {"C–H, parting": 2.1}, "bader_charge_of_the_gas's_atoms_at_its_end_e": -0.26, "barrier_eV": {"r²SCAN+rVV10": 0.96, "rev-vdW-DF2": 0.87, "optB88-vdW": 0.94, "spread": "0.09 eV (9%)"}, "top_eV": {"r²SCAN+rVV10": 0.03, "rev-vdW-DF2": 0.21, "optB88-vdW": 0.13, "spread": "0.18 eV"}, "reaction_energy_eV": {"r²SCAN+rVV10": -0.37, "rev-vdW-DF2": -0.09, "optB88-vdW": -0.17, "spread": "0.28 eV (76%)"}, "vibrations": "calculated", "log10_prefactor_per_second_at_250_C": 13.2, "notes_on_the_results": {"doubts": ["By r²SCAN+rVV10 at 250 °C its H could return within a second, so its rate holds only if that H is carried off."]}}, "log10_rate_of_the_fastest_reaction_per_site_per_second": {"r²SCAN+rVV10": [0.8, 0.7, 0.7], "rev-vdW-DF2": [-1.3, -1.0, -0.8], "optB88-vdW": [-0.3, -0.2, -0.1], "spread": [2.1, 1.7, 1.5]}, "other_reactions": [{"equation": "SiMe₃(NMe₂) → SiMe₃* + NMe₂*", "r²SCAN+rVV10": {"reaction_energy_eV": -0.45}}]}, "SiOCH": {"cell": "1.45 nm², 109 atoms before the gas, 1×1 k-points and 540 eV", "whole_molecule": {"held_by": "1 hydrogen bond between its N and the face's H", "shortest_distances_Å": {"its N to the face's H": 1.68}, "bader_charge_of_the_bound_molecule_e": 0.08, "binding_energy_eV": {"r²SCAN+rVV10": -0.84, "rev-vdW-DF2": -0.79, "optB88-vdW": -0.98, "HSE06-D3(BJ)": -0.88, "ωB97M-V": -0.82, "spread": "0.19 eV (23%)"}, "vibrations": "calculated", "desorption": {"log10_prefactor_per_second_at_250_C": 18.2, "log10_rate_constant_per_second": {"r²SCAN+rVV10": [9.3, 11.0, 12.2], "rev-vdW-DF2": [9.9, 11.5, 12.6], "optB88-vdW": [7.6, 9.7, 11.0], "HSE06-D3(BJ)": [8.8, 10.6, 11.8], "ωB97M-V": [9.5, 11.2, 12.3], "spread": [2.3, 1.8, 1.6]}}}, "fastest_reaction_by_r²SCAN+rVV10_at_250_C": {"equation": "O–H* + SiMe₃(NMe₂) → O–SiMe₃* + HNMe₂", "sort": "exchange of its NMe₂ with the face's O–H", "lengths_at_its_top_Å": {"O–H, parting": 1.65, "H–N, forming": 1.05, "Si–O, forming": 2.31}, "barrier_eV": {"r²SCAN+rVV10": 0.56, "rev-vdW-DF2": 0.52, "optB88-vdW": 0.49, "HSE06-D3(BJ)": 0.58, "ωB97M-V": 0.5, "spread": "0.09 eV (16%)"}, "top_eV": {"r²SCAN+rVV10": -0.28, "rev-vdW-DF2": -0.27, "optB88-vdW": -0.49, "HSE06-D3(BJ)": -0.3, "ωB97M-V": -0.32, "spread": "0.22 eV (79%)"}, "reaction_energy_with_the_by_product_in_the_gas_eV": {"r²SCAN+rVV10": -1.0, "rev-vdW-DF2": -0.93, "optB88-vdW": -1.06, "HSE06-D3(BJ)": -1.07, "ωB97M-V": -1.02, "spread": "0.14 eV (14%)"}, "desorption_barrier_of_the_by_product_eV": {"r²SCAN+rVV10": 0.41, "rev-vdW-DF2": 0.4, "optB88-vdW": 0.57, "HSE06-D3(BJ)": 0.46, "ωB97M-V": 0.45, "spread": "0.17 eV (41%)"}, "vibrations": "calculated", "log10_prefactor_per_second_at_250_C": 11.9}, "log10_rate_of_the_fastest_reaction_per_site_per_second": {"r²SCAN+rVV10": [0.6, 0.3, 0.0], "rev-vdW-DF2": [0.5, 0.2, 0.0], "optB88-vdW": [3.0, 2.2, 1.7], "HSE06-D3(BJ)": [0.8, 0.4, 0.2], "ωB97M-V": [1.1, 0.6, 0.4], "spread": [2.5, 2.0, 1.7]}}}, "inhibitor_layers": {"Cu(111)": {"form": "a layer of SiC₅H₁₄N from SiMe₃(NMe₂), held by C–Cu bonds (SiMe₃(NMe₂) → SiC₅H₁₄N* + ½ H₂)", "height_Å": 6.2, "bonds_to_the_face": {"C–Cu": {"for_each_molecule": 1.5, "mean_Å": 2.17}, "N–Cu": {"for_each_molecule": 0.2, "mean_Å": 2.19}}, "share_of_the_face_hidden_from_above": 0.98, "widest_opening_from_above_Å": 0.5, "widest_opening_with_one_missing_Å": 5.2, "energy_of_adding_the_first_eV": {"r²SCAN+rVV10": -0.1, "rev-vdW-DF2": 0.21, "optB88-vdW": 0.15, "spread": "0.31 eV (310%)"}, "notes_on_the_results": {"doubts": ["By r²SCAN+rVV10 this form wouldn't be taken up in 100 s at 100 Pa and then stay for a second, between 100 and 300 °C, so the layer may not form.", "At 200 °C, with the inhibitor at 100 Pa and what it gives off at 0.1 Pa, this layer's free energy is about 2.2 eV a cell above that of the clean face, by r²SCAN+rVV10 and a lone molecule's thermal terms. So it would fill only with more of the inhibitor, or less of that gas."]}}, "SiOCH": {"form": "a layer of SiC₃H₉ from SiMe₃(NMe₂), held by Si–O bonds, in place of some of the face's H (SiMe₃(NMe₂) + H* → SiC₃H₉* + C₂H₇N)", "doubts": ["Some of these results are doubtful; see the notes after them."], "molecules_in_the_cell": 1, "molecules_per_nm2": 0.7, "height_Å": 3.1, "bonds_to_the_face": {"Si–O": {"for_each_molecule": 1.0, "mean_Å": 1.65}}, "share_of_the_face_hidden_from_above": 0.2, "widest_opening_from_above_Å": 10.4, "face's_protons_left_in_the_cell": {"O–H": 1}, "energy_of_adding_the_first_eV": {"r²SCAN+rVV10": -1.0, "rev-vdW-DF2": -0.94, "optB88-vdW": -1.09, "HSE06-D3(BJ)": -1.1, "ωB97M-V": -1.03, "spread": "0.16 eV (16%)"}, "loss_by_H₂": {"equation": "C₃H₉Si* + H₂ → C₃H₁₀Si + H*", "top_eV": {"r²SCAN+rVV10": 2.55, "rev-vdW-DF2": 2.48, "optB88-vdW": 2.53, "HSE06-D3(BJ)": 2.57, "ωB97M-V": 2.67, "spread": "0.19 eV (7%)"}, "reaction_energy_with_the_by_product_in_the_gas_eV": {"r²SCAN+rVV10": 1.37, "rev-vdW-DF2": 1.31, "optB88-vdW": 1.5, "HSE06-D3(BJ)": 1.38, "ωB97M-V": 1.38, "spread": "0.19 eV (14%)"}, "vibrations": "calculated", "log10_rate_per_molecule_per_second": {"r²SCAN+rVV10": [-27.3, -21.4, -17.4], "rev-vdW-DF2": [-26.5, -20.7, -16.8], "optB88-vdW": [-27.1, -21.2, -17.2], "HSE06-D3(BJ)": [-27.5, -21.5, -17.5], "ωB97M-V": [-28.8, -22.6, -18.4], "spread": [2.3, 1.9, 1.6]}}, "notes_on_the_results": {"doubts": ["The layer that we call full hides 20% of the face, not counting the face's own groups, and has an opening 10.4 Å wide. One more molecule can be added, and only our criterion on its energy stops the layer there."]}}}, "precursor_on_a_full_layer": {"Cu(111)": "It wasn't calculated, since this layer isn't shown to stay at any of these temperatures, by any of the methods.", "SiOCH": {"cell": "1.45 nm², with 121 atoms in the slab and its layer, 1×1 k-points and a cutoff of 540 eV", "whole_molecule": {"held_by": "no bond or hydrogen bond, going by distances", "shortest_distances_Å": {"its C to the face's H": 2.61}, "height_of_its_Ru_above_the_undisturbed_layer's_highest_heavy_atom_Å": 0.3, "bader_charge_of_the_bound_molecule_e": 0.01, "binding_energy_eV": {"r²SCAN+rVV10": -0.72, "rev-vdW-DF2": -0.67, "optB88-vdW": -0.98, "HSE06-D3(BJ)": -0.82, "ωB97M-V": -0.82, "spread": "0.31 eV (43%)"}, "vibrations": "estimated", "desorption": {"log10_prefactor_per_second_at_250_C": 18.2, "log10_rate_constant_per_second": {"r²SCAN+rVV10": [10.9, 12.4, "at once"], "rev-vdW-DF2": [11.6, 12.9, "at once"], "optB88-vdW": [7.9, 9.9, 11.2], "HSE06-D3(BJ)": [9.7, 11.4, 12.5], "ωB97M-V": [9.7, 11.4, 12.5], "spread": [3.7, 3.0, null]}}}, "fastest_reaction_by_r²SCAN+rVV10_at_250_C": {"equation": "O–H* + Ru(EtCp)₂ → O–Ru(EtCp)* + EtCpH", "sort": "exchange of its EtCp with the face's O–H", "lengths_at_its_top_Å": {"O–H, parting": 1.26, "H–C, forming": 1.35, "Ru–O, forming": 2.14}, "barrier_eV": {"r²SCAN+rVV10": 2.51, "rev-vdW-DF2": 2.48, "optB88-vdW": 2.36, "HSE06-D3(BJ)": 2.73, "ωB97M-V": 2.84, "spread": "0.48 eV (19%)"}, "top_eV": {"r²SCAN+rVV10": 1.79, "rev-vdW-DF2": 1.81, "optB88-vdW": 1.38, "HSE06-D3(BJ)": 1.9, "ωB97M-V": 2.01, "spread": "0.63 eV (35%)"}, "reaction_energy_with_the_by_product_in_the_gas_eV": {"r²SCAN+rVV10": 2.46, "rev-vdW-DF2": 2.47, "optB88-vdW": 2.09, "HSE06-D3(BJ)": 2.47, "ωB97M-V": 2.47, "spread": "0.38 eV (15%)"}, "desorption_barrier_of_the_by_product_eV": {"r²SCAN+rVV10": 1.43, "rev-vdW-DF2": 1.43, "optB88-vdW": 1.5, "HSE06-D3(BJ)": 1.28, "ωB97M-V": 1.28, "spread": "0.22 eV (15%)"}, "vibrations": "estimated", "log10_prefactor_per_second_at_250_C": 12.8}, "log10_rate_of_the_fastest_reaction_per_site_per_second": {"r²SCAN+rVV10": [-24.7, -19.2, -15.8], "rev-vdW-DF2": [-24.7, -19.3, -16.0], "optB88-vdW": [-20.2, -15.6, -12.7], "HSE06-D3(BJ)": [-24.8, -19.7, -16.6], "ωB97M-V": [-25.2, -20.5, -17.4], "spread": [5.0, 4.9, 4.7]}}}, "precursor_on_a_layer_with_one_molecule_missing": {"Cu(111)": "It wasn't calculated, since this layer isn't shown to stay at any of these temperatures, by any of the methods.", "SiOCH": "The cell holds one molecule, so this is the clean surface."}, "comparison": {"about": "These are calculated steps on ideal slabs, and no forecast of whether or where a film grows, even where the methods agree. A rule that we built on such steps called 22 of 50 published cases of selective deposition rightly (44%), where always saying “no selectivity” gets 25. What follows comes from the same states as the rates above. The precursor's uptake is how often an empty site gains it for at least a second. Where the bound molecule stays that long, every collision is assumed to count, less any that a calculated saddle before that state turns back. Otherwise it's the collisions times the chance of its likeliest reaction that leaves its central atom there. It has a range where a product can fall back or carry that atom off, or where the whole molecule, if it ignored its neighbours, would fill most sites but leaves within a second, as the further step that uses that state up takes a second or no time. Where r²SCAN+rVV10 has a by-product leave within that second, its calculated exit is the further step, and gives no range. By our own criterion the inhibitor stays where a lone molecule takes the layer's form within 100 s at 100 Pa, and then can't return to the gas within a second. A form that loses an H to a metal, or an acidic one to a bare metallic nitride's N or a metal's adsorbed O (whose hop to the metal is assumed), stays instead unless it's over 0.2 eV uphill in free energy, with that H adsorbed or gone as H₂ at 0.1 Pa, and always where we lack the H's energy. The layer is then taken to be complete, unless heat removes one of its molecules, or takes one over the top of a scission on a metal (other than a β hydrogen's), within a second, which may only thin it, and the precursor then has no rate. Nor has it where a form that wouldn't last crosses such a top, or loses one of two fragments other than H, sooner than it returns to the gas. Otherwise, where no form stays the surface is taken to be clean, though a few molecules may still break there, and where only another form does, whose layer wasn't calculated, the precursor has no rate. A layer is full by our own cut-off on what a further molecule gains, and a missing molecule's site is as it was before the inhibitor came. Further bonds, cross-links and reactions of a molecule's leftover ligands are left out, and only a few sorts of loss were searched. A form that has given off a by-product is assumed not to return, though on a hydroxylated oxide it might, by taking a neighbouring OH's proton.", "the_inhibitor's_fate": {"Cu(111)": {"r²SCAN+rVV10": ["doesn't stay", "doesn't stay", "doesn't stay"], "rev-vdW-DF2": ["doesn't stay", "doesn't stay", "doesn't stay"], "optB88-vdW": ["doesn't stay", "doesn't stay", "doesn't stay"]}, "SiOCH": {"note": "These leave out its decomposition, which has no calculated rate.", "r²SCAN+rVV10": ["stays", "stays", "stays"], "rev-vdW-DF2": ["stays", "stays", "stays"], "optB88-vdW": ["stays", "stays", "stays"], "HSE06-D3(BJ)": ["stays", "stays", "stays"], "ωB97M-V": ["stays", "stays", "stays"]}}, "log10_of_the_precursor's_uptake_on_Cu(111)_over_that_on_SiOCH": {"without the inhibitor": {"r²SCAN+rVV10": ["16.4 to 22.8", 15.8, 12.6], "rev-vdW-DF2": ["12.1 to 15.0", 11.2, 8.9], "optB88-vdW": ["9.4 to 18.1", 9.8, 7.6], "spread": [7.8, 6.0, 5.0]}}, "at_250_C": {"the inhibitor": "By r²SCAN+rVV10, on Cu(111) the inhibitor doesn't stay, and on SiOCH it stays. On SiOCH one more molecule would still lower the free energy, by about 0.4 eV, so a real layer may be denser, and may block better. On SiOCH the layer that we call full hides only 20% of the face, not counting any groups of the face's own. On SiOCH no rate is given for the layer's loss by heat.", "without the inhibitor": "By r²SCAN+rVV10, on Cu(111) the precursor is taken up by reacting (Ru(EtCp)₂ → C₁₄H₁₇Ru* + H*, by C–H scission), at about 10^1 s⁻¹. On Cu(111) that holds only if the H that it loses doesn't return. On SiOCH the precursor is taken up by reacting (O–H* + Ru(EtCp)₂ → O–Ru(EtCp)* + EtCpH), at under 10^-10 s⁻¹. On SiOCH part of that reaction's way has no calculated top, so the rate may be too high. Its calculated uptake is at least tenfold faster on Cu(111) by all 3 methods."}}, "run_times": {"about": "Measured hours of all the calculations that this pair draws on, most of which other records share. A card is a GPU.", "programs": ["dft", "dft", "PET-MAD-S 1.6.0", "simple-dftd3 1.7"], "r²SCAN+rVV10": {"core_hours": 1084.61, "card_hours": 0.04}, "rev-vdW-DF2": {"core_hours": 57.74}, "optB88-vdW": {"core_hours": 54.34}, "HSE06-D3(BJ)": {"core_hours": 0.42, "card_hours": 0.15}, "ωB97M-V": {"core_hours": 1.03, "card_hours": 0.32}, "searches, and other runs": {"core_hours": 335.84, "card_hours": 0.14}}}